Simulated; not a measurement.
{"formula": "Mg2Pb", "space_group": "Fm-3m", "property": "relaxed structure and ground state", "method": {"name": "SCAN", "program": "VASP 6.6.1", "in_general": "The crystal is relaxed with density functional theory in VASP, a plane-wave PAW code, using SCAN, a meta-GGA functional, with spin. DFT starts from a learned potential's guess (PET-MAD or PET-OMat) where that lies near the starting structure, and from the starting structure too where the guess goes far. A few collinear magnetic orders are tried wherever a moment survives, and the relaxation keeps the starting symmetry unless such an order lowers it. All this is at 0 K, for perfectly ordered crystals, without zero-point energy, spin–orbit coupling, a Hubbard U or long-range dispersion forces. VASP gives the energies, forces and stresses, and our own optimiser moves the atoms and the cell, with the stress corrected for the finite cutoff."}, "values": {"volume_Å3_per_atom": 26.42, "density_g_per_cm3": 5.36, "formation_energy_eV_per_atom": -0.241, "band_gap_eV": 0.0, "magnetic_order": "none"}, "structure": {"cell": {"a": 6.819}, "sites": [["Mg", "8c", 0.25, 0.25, 0.25], ["Pb", "4a", 0, 0, 0]], "relaxed_in": "SCAN", "starting_structure": "a measured one from the Crystallography Open Database", "before_relaxation": {"space_group": "Fm-3m", "cell": {"a": 6.815}, "sites": [["Mg", "8c", 0.25, 0.25, 0.25], ["Pb", "4a", 0, 0, 0]]}}, "measured": ["Measured at an unlisted temperature: a = 6.815 Å (Fässler and Kronseder, Zeitschrift für Kristallographie - New Crystal Structures 214, 438, 1999; COD 8101623). The relaxed volume is 0.2% larger."], "notes_on_the_results": {"notes": ["Relaxed Mg₂Pb: space group Fm-3m, 3 atoms in the primitive cell, 26.42 Å³ per atom, 5.36 g/cm³", "Neighbours: Mg has 4 Pb at 2.95 Å and 6 Mg at 3.41 Å. Pb has 8 Mg at 2.95 Å [cube].", "Formation energy: −0.241 eV per atom, from hcp Mg (space group P6_3/mmc) and fcc Pb (space group Fm-3m).", "Magnetism: no moments survive from a start with parallel spins.", "Band gap (SCAN): none, or under 0.05 eV, as the valence and conduction bands touch or nearly do. The density of states at the Fermi level, averaged over about 0.1 eV, is 0.06 per eV per atom."]}, "run_times": {"this_calculation": ["VASP, SCAN single point (3 atoms, 4×4×4 k-mesh, spin-polarised, light settings): 54 s on 4 vCPUs (AMD EPYC).", "The learned potential PET-OMat, finite-difference Hessian to precondition DFT's relaxation, 2 runs (3 atoms): 8 to 10 s each on 4 vCPUs (AMD EPYC).", "VASP, SCAN relaxation, 2 runs (3 atoms, 3 steps): 1.7 min (6×6×6 k-mesh) and 2.9 min (11×11×11 k-mesh) on 4 vCPUs (AMD EPYC).", "VASP, SCAN single point with band energies (3 atoms, 8×8×8 k-mesh, bands at 259 k-points): 3.9 min on 4 vCPUs (AMD EPYC).", "Together these used 39 vCPU-minutes."]}}